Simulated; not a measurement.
{"formula": "K3LiU2Se6", "space_group": "C2/m", "property": "Bader charges", "method": {"name": "r²SCAN+rVV10, with Bader's analysis of the density", "program": "our DFT code", "known_error": "In our tests on over 100 crystals, our DFT code's and VASP's mean charges of an element differed by 0.01 e in the median, and by about 0.3 e at most, in perchlorates, where our DFT code's match a calculation with all the electrons."}, "notes": ["A Bader charge is not an oxidation state: in a salt it's usually smaller, and in an alloy it also counts how the atoms share the space.", "Our own script averages the atoms' charges, and gives any maximum of the density on a bond between two like atoms of a non-metal or metalloid to those atoms.", "Electrons between the atoms, as in an electride, count as an atom's unless the density has a maximum there.", "The values leave out spin–orbit coupling.", "The remaining notes are on the crystal's structure and ground state.", "A partly filled 5f shell has several states in r²SCAN, and a calculation can end in one that is up to 0.1 eV per atom above the lowest, with another gap and another ranking of the magnetic orders.", "The ground state's moments on uranium are the spins alone, without the orbital moments that spin–orbit coupling brings. The real moments on uranium, and their order, may be quite different, or they may vanish.", "r²SCAN puts the filled 5f levels of uranium too high and the empty ones too low, which can close a gap, and then makes its magnetic order unreliable.", "The ground state's two gaps alone don't show whether spin–orbit coupling has inverted the bands.", "r²SCAN+rVV10 can give a metal moments that are too large, or that the real one lacks, and can choose the wrong order."], "caution": "The crystal's structure or ground state is in some doubt; see the notes after the results.", "values": {"mean_charges_e": {"K": 0.8, "Li": 0.92, "U": 1.98, "Se": -1.21}, "mean_basin_volumes_Å3": {"K": 21.4, "Li": 4.4, "U": 20.9, "Se": 38.9}}, "structure": {"cell": {"a": 7.267, "b": 12.589, "c": 7.89, "beta": 107.75}, "sites": [["K", "2a", 0, 0, 0], ["K", "4g", 0, 0.3397, 0], ["Li", "2d", 0, 0.5, 0.5], ["U", "4h", 0, 0.1672, 0.5], ["Se", "4i", 0.2239, 0, 0.704], ["Se", "8j", 0.242, 0.327, 0.7075]], "relaxed_in": "r²SCAN+rVV10", "starting_structure": "a calculated one from the Alexandria database"}, "ground_state": {"method": "r²SCAN+rVV10", "program": "our DFT code", "energy_above_hull_meV_per_atom": 2, "magnetic_order": "ferromagnetic", "kind_of_order_is_decided_in_this_method": false}, "notes_on_the_results": {"notes": ["The remaining notes are on the crystal's structure and ground state.", "The magnetic order is undecided, since the states that were compared may fill their orbitals differently.", "The gap depends on the magnetic order: on the k-points of the final runs in r²SCAN+rVV10, an order with opposed spins at +15.7 meV per U has a gap of about 0.4 eV, where the given order has none.", "The ground state's bands, in r²SCAN+rVV10, touch or overlap only slightly, and that functional can close a real gap."]}, "run_times": {"this_property": ["Our DFT code, r²SCAN+rVV10 single point with Bader charges (12 atoms, 294 k-points, spin-polarised): 2.1 min on 16 vCPUs (Intel Xeon)."]}}